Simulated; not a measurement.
{"material": "amorphous Ta₀.₅Y₀.₅O₁.₂₂N₀.₅₂ on GaN", "family": "amorphous insulators on GaN and silicon carbide", "design": {"channel": "GaN", "host": "Ta", "guest": "Y", "share": 0.5, "nitrogen": 0.3}, "what": "one periodic stack of amorphous Ta₀.₅Y₀.₅O₁.₂₂N₀.₅₂ and GaN(0001), with two interfaces", "formula": "Ga120Ta19Y19H18N142O52", "method": "Quenched from the melt with the learned potential PET-MAD, and partly relaxed in r²SCAN with the channel's inner planes held. The barriers use this stack's line-up, HSE06 edges for the channel, and dielectric-dependent PBE0 edges for the vibrating glass. The channel is two mirrored halves, whose backs are capped with hydrogen and face each other across a gap.", "check_against_measurements": {"summary": "Barriers for holes were compared with 18 photoemission values from three groups, mostly of simple oxides on GaN. A change of insulator within one group's values was 0.63 eV off, against 1.03 eV for predicting no change, but among the metal oxides alone it was hardly better than predicting no change. Barriers for electrons failed the same check (1.6 eV off, no better than no change), and oxynitrides, the interface's own dipole and the other properties are unchecked.", "properties": {"barrier for holes": {"bar": "missed, with an error in a change of 0.63 eV, where 0.5 was allowed and predicting no change gives 1.03", "least_change_taken_as_resolved": "0.65 eV"}}, "failed": {"barrier for electrons": "an error in a change of 1.63 eV, against a bar of 0.50 and 1.60 for predicting no change"}}, "known_limit": "Against 12 measured cases on GaN and SiC, ten of this method's conduction edges were within about 0.8 eV, as often high as low. MgO's was about 3 eV too low, and that of an oxide of Al and Ti 1.5 eV too high. So a change in the barrier for electrons between insulators was no better than predicting none.", "caveats": ["By our own rule, a cell is partly crystallised if its cations' strongest Bragg peak is over half a perfect crystal's. Glassy ones have 0.15 to 0.4 of it, and some lie between.", "The hybrid's gaps of these glasses can miss those of real films by about 2 eV either way. Silica's is 9.9 eV against a measured 8.9 (Afanas'ev and Stesmans, 2000), and MgO's barriers on GaN are 2.3 eV for holes and 0.1 for electrons, against a measured 1.2 and 2.8 (Supardan and colleagues, 2019)."], "against_photoemission": "This very pair wasn't compared. In the check's Ta₂O₅ on GaN, the insulator's conduction edge over the channel's valence edge is 0.78 eV above one group's measured value, and the barrier for holes is 0.44 eV above one group's measured value. Nitrogen moves the valence edge, and this design may miss by another amount.", "quench_ps": 13.8, "partly_crystallised": false, "strongest_bragg_peak_of_the_cations": 0.421, "barriers_ev": {"electrons": 0.763, "holes": 0.242}, "r2scan_gap_at_one_k_point_ev": 2.017, "largest_force_left_ev_angstrom": 0.053, "structure_from_learned_potential": {"lattice_angstrom": [[9.567, 5.524, 0.0], [-9.567, 5.524, 0.0], [0.0, 0.0, 45.201]], "sites_fractional": [["Ga", 0.0056, 0.5048, 0.6193], ["Ga", 0.1649, 0.8318, 0.6207], ["Ga", 0.0021, 0.0066, 0.619], ["Ga", 0.1676, 0.3374, 0.6213], ["Ga", 0.3313, 0.6682, 0.6226], ["Ga", 0.3333, 0.1697, 0.6211], ["Ga", 0.4949, 0.4996, 0.6233], ["Ga", 0.6701, 0.8405, 0.6211], ["Ga", 0.4974, 0.0028, 0.6208], ["Ga", 0.6644, 0.3353, 0.6208], ["Ga", 0.8326, 0.6674, 0.6132], ["Ga", 0.8352, 0.1722, 0.6213], ["N", 0.1702, 0.6712, 0.6053], ["N", 0.3308, 0.0016, 0.6063], ["N", 0.1688, 0.1707, 0.6058], ["N", 0.3346, 0.5047, 0.6068], ["N", 0.5006, 0.8355, 0.6078], ["N", 0.4996, 0.3369, 0.6069], ["N", 0.6645, 0.6685, 0.6081], ["N", 0.8339, 0.0044, 0.606], ["N", 0.6658, 0.1691, 0.6072], ["N", 0.8333, 0.5005, 0.6059], ["N", 0.9993, 0.8362, 0.6065], ["N", 0.0011, 0.3357, 0.6061], ["Ga", 0.1681, 0.6675, 0.5629], ["Ga", 0.3333, 0.0006, 0.5634], ["Ga", 0.1678, 0.1681, 0.5631], ["Ga", 0.3332, 0.5006, 0.5638], ["Ga", 0.4992, 0.8332, 0.564], ["Ga", 0.4995, 0.3337, 0.5637], ["Ga", 0.6638, 0.6665, 0.563], ["Ga", 0.8333, 0.0009, 0.5631], ["Ga", 0.6666, 0.1665, 0.5636], ["Ga", 0.8334, 0.4981, 0.5623], ["Ga", 0.0021, 0.8354, 0.5623], ["Ga", 0.0006, 0.333, 0.5632], ["N", 0.0, 0.5, 0.5491], ["N", 0.1667, 0.8333, 0.5491], ["N", 0.0, 0.0, 0.5491], ["N", 0.1667, 0.3333, 0.5491], ["N", 0.3333, 0.6667, 0.5491], ["N", 0.3333, 0.1667, 0.5491], ["N", 0.5, 0.5, 0.5491], ["N", 0.6667, 0.8333, 0.5491], ["N", 0.5, 0.0, 0.5491], ["N", 0.6667, 0.3333, 0.5491], ["N", 0.8333, 0.6667, 0.5491], ["N", 0.8333, 0.1667, 0.5491], ["Ga", 0.0, 0.5, 0.5058], ["Ga", 0.1667, 0.8333, 0.5058], ["Ga", 0.0, 0.0, 0.5058], ["Ga", 0.1667, 0.3333, 0.5058], ["Ga", 0.3333, 0.6667, 0.5058], ["Ga", 0.3333, 0.1667, 0.5058], ["Ga", 0.5, 0.5, 0.5058], ["Ga", 0.6667, 0.8333, 0.5058], ["Ga", 0.5, 0.0, 0.5058], ["Ga", 0.6667, 0.3333, 0.5058], ["Ga", 0.8333, 0.6667, 0.5058], ["Ga", 0.8333, 0.1667, 0.5058], ["N", 0.1667, 0.6667, 0.4917], ["N", 0.3333, 1.0, 0.4917], ["N", 0.1667, 0.1667, 0.4917], ["N", 0.3333, 0.5, 0.4917], ["N", 0.5, 0.8333, 0.4917], ["N", 0.5, 0.3333, 0.4917], ["N", 0.6667, 0.6667, 0.4917], ["N", 0.8333, 1.0, 0.4917], ["N", 0.6667, 0.1667, 0.4917], ["N", 0.8333, 0.5, 0.4917], ["N", 0.0, 0.8333, 0.4917], ["N", 1.0, 0.3333, 0.4917], ["Ga", 0.1667, 0.6667, 0.4484], ["Ga", 0.3333, 1.0, 0.4484], ["Ga", 0.1667, 0.1667, 0.4484], ["Ga", 0.3333, 0.5, 0.4484], ["Ga", 0.5, 0.8333, 0.4484], ["Ga", 0.5, 0.3333, 0.4484], ["Ga", 0.6667, 0.6667, 0.4484], ["Ga", 0.8333, 1.0, 0.4484], ["Ga", 0.6667, 0.1667, 0.4484], ["Ga", 0.8333, 0.5, 0.4484], ["Ga", 0.0, 0.8333, 0.4484], ["Ga", 1.0, 0.3333, 0.4484], ["N", 0.0, 0.5, 0.4342], ["N", 0.1667, 0.8333, 0.4342], ["N", 0.0, 0.0, 0.4342], ["N", 0.1667, 0.3333, 0.4342], ["N", 0.3333, 0.6667, 0.4342], ["N", 0.3333, 0.1667, 0.4342], ["N", 0.5, 0.5, 0.4342], ["N", 0.6667, 0.8333, 0.4342], ["N", 0.5, 0.0, 0.4342], ["N", 0.6667, 0.3333, 0.4342], ["N", 0.8333, 0.6667, 0.4342], ["N", 0.8333, 0.1667, 0.4342], ["Ga", 0.0, 0.5, 0.3909], ["Ga", 0.1667, 0.8333, 0.3909], ["Ga", 0.0, 0.0, 0.3909], ["Ga", 0.1667, 0.3333, 0.3909], ["Ga", 0.3333, 0.6667, 0.3909], ["Ga", 0.3333, 0.1667, 0.3909], ["Ga", 0.5, 0.5, 0.3909], ["Ga", 0.6667, 0.8333, 0.3909], ["Ga", 0.5, 0.0, 0.3909], ["Ga", 0.6667, 0.3333, 0.3909], ["Ga", 0.8333, 0.6667, 0.3909], ["Ga", 0.8333, 0.1667, 0.3909], ["N", 0.1667, 0.6667, 0.3767], ["N", 0.3333, 1.0, 0.3767], ["N", 0.1667, 0.1667, 0.3767], ["N", 0.3333, 0.5, 0.3767], ["N", 0.5, 0.8333, 0.3767], ["N", 0.5, 0.3333, 0.3767], ["N", 0.6667, 0.6667, 0.3767], ["N", 0.8333, 1.0, 0.3767], ["N", 0.6667, 0.1667, 0.3767], ["N", 0.8333, 0.5, 0.3767], ["N", 0.0, 0.8333, 0.3767], ["N", 1.0, 0.3333, 0.3767], ["H", 0.3333, 1.0, 0.3542], ["H", 0.1667, 0.1667, 0.3542], ["H", 0.3333, 0.5, 0.3542], ["H", 0.5, 0.8333, 0.3542], ["H", 0.6667, 0.6667, 0.3542], ["H", 0.6667, 0.1667, 0.3542], ["H", 0.8333, 0.5, 0.3542], ["H", 0.0, 0.8333, 0.3542], ["H", 1.0, 0.3333, 0.3542], ["Ga", 0.9941, 0.4938, 0.9986], ["Ga", 0.1693, 0.838, 0.0079], ["Ga", 0.9966, 0.0047, 0.0022], ["Ga", 0.1686, 0.3358, 0.9998], ["Ga", 0.3296, 0.6669, 0.9989], ["Ga", 0.3241, 0.154, 0.9963], ["Ga", 0.501, 0.4989, 0.999], ["Ga", 0.6676, 0.8314, 0.0008], ["Ga", 0.5032, 0.0008, 0.9976], ["Ga", 0.6606, 0.3318, 0.998], ["Ga", 0.838, 0.6697, 0.9979], ["Ga", 0.8327, 0.167, 0.0018], ["N", 0.1611, 0.6641, 0.0137], ["N", 0.3399, 0.0001, 0.0153], ["N", 0.1669, 0.1679, 0.0141], ["N", 0.3359, 0.5041, 0.0133], ["N", 0.4986, 0.8323, 0.013], ["N", 0.4908, 0.3264, 0.0124], ["N", 0.6695, 0.6645, 0.0137], ["N", 0.8285, 0.9991, 0.0159], ["N", 0.6644, 0.1677, 0.0136], ["N", 0.8304, 0.4996, 0.0128], ["N", 0.0004, 0.837, 0.0149], ["N", 0.0012, 0.334, 0.0145], ["Ga", 0.166, 0.6643, 0.0579], ["Ga", 0.3367, 0.0027, 0.0583], ["Ga", 0.168, 0.1675, 0.0571], ["Ga", 0.3343, 0.5005, 0.0569], ["Ga", 0.4999, 0.8338, 0.0567], ["Ga", 0.4986, 0.3322, 0.0561], ["Ga", 0.6669, 0.6659, 0.057], ["Ga", 0.8323, 0.9999, 0.0583], ["Ga", 0.6659, 0.167, 0.0569], ["Ga", 0.8325, 0.4997, 0.0565], ["Ga", 0.9981, 0.8333, 0.0585], ["Ga", 0.0006, 0.3334, 0.0575], ["N", 0.0, 0.5, 0.0716], ["N", 0.1667, 0.8333, 0.0716], ["N", 0.0, 0.0, 0.0716], ["N", 0.1667, 0.3333, 0.0716], ["N", 0.3333, 0.6667, 0.0716], ["N", 0.3333, 0.1667, 0.0716], ["N", 0.5, 0.5, 0.0716], ["N", 0.6667, 0.8333, 0.0716], ["N", 0.5, 0.0, 0.0716], ["N", 0.6667, 0.3333, 0.0716], ["N", 0.8333, 0.6667, 0.0716], ["N", 0.8333, 0.1667, 0.0716], ["Ga", 0.0, 0.5, 0.1149], ["Ga", 0.1667, 0.8333, 0.1149], ["Ga", 0.0, 0.0, 0.1149], ["Ga", 0.1667, 0.3333, 0.1149], ["Ga", 0.3333, 0.6667, 0.1149], ["Ga", 0.3333, 0.1667, 0.1149], ["Ga", 0.5, 0.5, 0.1149], ["Ga", 0.6667, 0.8333, 0.1149], ["Ga", 0.5, 0.0, 0.1149], ["Ga", 0.6667, 0.3333, 0.1149], ["Ga", 0.8333, 0.6667, 0.1149], ["Ga", 0.8333, 0.1667, 0.1149], ["N", 0.1667, 0.6667, 0.1291], ["N", 0.3333, 1.0, 0.1291], ["N", 0.1667, 0.1667, 0.1291], ["N", 0.3333, 0.5, 0.1291], ["N", 0.5, 0.8333, 0.1291], ["N", 0.5, 0.3333, 0.1291], ["N", 0.6667, 0.6667, 0.1291], ["N", 0.8333, 1.0, 0.1291], ["N", 0.6667, 0.1667, 0.1291], ["N", 0.8333, 0.5, 0.1291], ["N", 0.0, 0.8333, 0.1291], ["N", 1.0, 0.3333, 0.1291], ["Ga", 0.1667, 0.6667, 0.1724], ["Ga", 0.3333, 1.0, 0.1724], ["Ga", 0.1667, 0.1667, 0.1724], ["Ga", 0.3333, 0.5, 0.1724], ["Ga", 0.5, 0.8333, 0.1724], ["Ga", 0.5, 0.3333, 0.1724], ["Ga", 0.6667, 0.6667, 0.1724], ["Ga", 0.8333, 1.0, 0.1724], ["Ga", 0.6667, 0.1667, 0.1724], ["Ga", 0.8333, 0.5, 0.1724], ["Ga", 0.0, 0.8333, 0.1724], ["Ga", 1.0, 0.3333, 0.1724], ["N", 0.0, 0.5, 0.1865], ["N", 0.1667, 0.8333, 0.1865], ["N", 0.0, 0.0, 0.1865], ["N", 0.1667, 0.3333, 0.1865], ["N", 0.3333, 0.6667, 0.1865], ["N", 0.3333, 0.1667, 0.1865], ["N", 0.5, 0.5, 0.1865], ["N", 0.6667, 0.8333, 0.1865], ["N", 0.5, 0.0, 0.1865], ["N", 0.6667, 0.3333, 0.1865], ["N", 0.8333, 0.6667, 0.1865], ["N", 0.8333, 0.1667, 0.1865], ["Ga", 0.0, 0.5, 0.2298], ["Ga", 0.1667, 0.8333, 0.2298], ["Ga", 0.0, 0.0, 0.2298], ["Ga", 0.1667, 0.3333, 0.2298], ["Ga", 0.3333, 0.6667, 0.2298], ["Ga", 0.3333, 0.1667, 0.2298], ["Ga", 0.5, 0.5, 0.2298], ["Ga", 0.6667, 0.8333, 0.2298], ["Ga", 0.5, 0.0, 0.2298], ["Ga", 0.6667, 0.3333, 0.2298], ["Ga", 0.8333, 0.6667, 0.2298], ["Ga", 0.8333, 0.1667, 0.2298], ["N", 0.1667, 0.6667, 0.244], ["N", 0.3333, 1.0, 0.244], ["N", 0.1667, 0.1667, 0.244], ["N", 0.3333, 0.5, 0.244], ["N", 0.5, 0.8333, 0.244], ["N", 0.5, 0.3333, 0.244], ["N", 0.6667, 0.6667, 0.244], ["N", 0.8333, 1.0, 0.244], ["N", 0.6667, 0.1667, 0.244], ["N", 0.8333, 0.5, 0.244], ["N", 0.0, 0.8333, 0.244], ["N", 1.0, 0.3333, 0.244], ["H", 0.3333, 1.0, 0.2666], ["H", 0.1667, 0.1667, 0.2666], ["H", 0.3333, 0.5, 0.2666], ["H", 0.5, 0.8333, 0.2666], ["H", 0.6667, 0.6667, 0.2666], ["H", 0.6667, 0.1667, 0.2666], ["H", 0.8333, 0.5, 0.2666], ["H", 0.0, 0.8333, 0.2666], ["H", 1.0, 0.3333, 0.2666], ["O", 0.9, 0.5623, 0.7761], ["O", 0.9004, 0.6904, 0.8617], ["N", 0.8407, 0.1788, 0.6635], ["Y", 0.5017, 0.8181, 0.9345], ["O", 0.9553, 0.8439, 0.8106], ["O", 0.7095, 0.9838, 0.7165], ["O", 0.6504, 0.3358, 0.9574], ["Y", 0.5046, 0.8466, 0.6916], ["N", 0.5301, 0.961, 0.7592], ["O", 0.6957, 0.7073, 0.9089], ["N", 0.8015, 0.8905, 0.8498], ["O", 0.5377, 0.1544, 0.7248], ["Y", 0.0249, 0.9296, 0.8597], ["O", 0.3295, 0.9536, 0.9012], ["N", 0.013, 0.9319, 0.9103], ["O", 0.4074, 0.6647, 0.7706], ["O", 0.0044, 0.0279, 0.66], ["N", 0.0222, 0.5273, 0.6599], ["O", 0.6712, 0.3536, 0.6616], ["Y", 0.7458, 0.6619, 0.8261], ["O", 0.9659, 0.0094, 0.962], ["Y", 0.0367, 0.3171, 0.8581], ["Ta", 0.5058, 0.4792, 0.9179], ["O", 0.8575, 0.2728, 0.726], ["N", 0.1118, 0.4149, 0.7874], ["Y", 0.8851, 0.3766, 0.7995], ["Ta", 0.317, 0.5083, 0.6904], ["O", 0.3873, 0.4033, 0.7892], ["O", 0.2939, 0.8585, 0.7814], ["Ta", 0.66, 0.8029, 0.8768], ["Ta", 0.3717, 0.9976, 0.7486], ["O", 0.0476, 0.1409, 0.8358], ["Y", 0.084, 0.7475, 0.8009], ["O", 0.3737, 0.2884, 0.9154], ["Ta", 0.8514, 0.8434, 0.9372], ["O", 0.4892, 0.4965, 0.6641], ["Y", 0.8795, 0.008, 0.8052], ["O", 0.3793, 0.1455, 0.7745], ["Ta", 0.1812, 0.185, 0.6847], ["O", 0.47, 0.9923, 0.662], ["O", 0.1809, 0.345, 0.9593], ["Y", 0.8316, 0.4968, 0.9313], ["Ta", 0.8608, 0.6397, 0.7425], ["O", 0.1713, 0.8158, 0.8514], ["Y", 0.0537, 0.29, 0.7444], ["N", 0.8864, 0.7106, 0.9561], ["Y", 0.1605, 0.4952, 0.9297], ["O", 0.831, 0.1666, 0.9613], ["O", 0.0121, 0.5537, 0.8293], ["Y", 0.8481, 0.372, 0.6863], ["O", 0.6825, 0.4747, 0.7282], ["O", 0.5252, 0.5126, 0.9579], ["O", 0.6438, 0.4414, 0.8971], ["Ta", 0.6934, 0.1386, 0.749], ["O", 0.3142, 0.336, 0.7119], ["O", 0.6454, 0.8568, 0.7959], ["N", 0.2742, 0.0742, 0.9577], ["Y", 0.1529, 0.8665, 0.9339], ["Ta", 0.7003, 0.3387, 0.8636], ["Ta", 0.0499, 0.98, 0.7393], ["N", 0.3282, 0.1604, 0.6638], ["O", 0.048, 0.8102, 0.7547], ["Ta", 0.4613, 0.8415, 0.7986], ["N", 0.3936, 0.5576, 0.9061], ["N", 0.2258, 0.0424, 0.7179], ["O", 0.2608, 0.0728, 0.8439], ["O", 0.8794, 0.4563, 0.8842], ["Ta", 0.04, 0.6336, 0.8695], ["N", 0.165, 0.5433, 0.8771], ["Y", 0.2387, 0.1917, 0.8072], ["O", 0.9618, 0.6055, 0.7125], ["Ta", 0.3014, 0.9744, 0.6825], ["O", 0.6798, 0.4238, 0.8281], ["N", 0.0738, 0.0971, 0.7714], ["O", 0.0693, 0.6662, 0.9119], ["Y", 0.5678, 0.3785, 0.7741], ["Ta", 0.8266, 0.1552, 0.9212], ["O", 0.2727, 0.4224, 0.8406], ["O", 0.6758, 0.8267, 0.9599], ["N", 0.5228, 0.179, 0.8706], ["Ta", 0.3738, 0.0041, 0.8601], ["O", 0.8428, 0.8078, 0.7319], ["Ta", 0.2998, 0.5162, 0.7988], ["O", 0.5054, 0.9957, 0.956], ["Y", 0.1508, 0.1669, 0.9334], ["O", 0.3128, 0.6771, 0.958], ["N", 0.007, 0.1046, 0.7123], ["O", 0.4859, 0.6538, 0.7122], ["Y", 0.6227, 0.7505, 0.7508], ["O", 0.6901, 0.6184, 0.7755], ["O", 0.8399, 0.1533, 0.7758], ["N", 0.316, 0.8547, 0.7134], ["Y", 0.4886, 0.1633, 0.9283], ["O", 0.7186, 0.2305, 0.9085], ["N", 0.3461, 0.6818, 0.8246], ["Y", 0.521, 0.3554, 0.6919], ["O", 0.5615, 0.6353, 0.8532], ["O", 0.8134, 0.2683, 0.843], ["Ta", 0.3477, 0.5965, 0.8653], ["O", 0.485, 0.8082, 0.8797], ["O", 0.6937, 0.8718, 0.6622], ["Ta", 0.1433, 0.648, 0.6887], ["O", 0.4725, 0.9664, 0.8292], ["N", 0.0107, 0.2519, 0.9055], ["O", 0.6855, 0.2699, 0.7747], ["N", 0.1579, 0.8229, 0.6627], ["O", 0.7314, 0.9626, 0.9091], ["N", 0.1649, 0.502, 0.7121], ["Ta", 0.8452, 0.0344, 0.6832], ["N", 0.3215, 0.6599, 0.6651], ["O", 0.9873, 0.4785, 0.958], ["N", 0.1899, 0.3362, 0.6626]]}, "structure_after_r2scan": {"lattice_angstrom": [[9.567, 5.524, 0.0], [-9.567, 5.524, 0.0], [0.0, 0.0, 45.201]], "sites_fractional": [["Ga", 0.0029, 0.5016, 0.6203], ["Ga", 0.1632, 0.8286, 0.621], ["Ga", 0.0001, 0.0047, 0.6194], ["Ga", 0.1662, 0.334, 0.6221], ["Ga", 0.3288, 0.6644, 0.623], ["Ga", 0.3311, 0.1656, 0.6213], ["Ga", 0.494, 0.499, 0.6217], ["Ga", 0.6692, 0.839, 0.6212], ["Ga", 0.4957, 1.0, 0.6215], ["Ga", 0.664, 0.3328, 0.6198], ["Ga", 0.8321, 0.6658, 0.6135], ["Ga", 0.8339, 0.1715, 0.6223], ["N", 0.1679, 0.6678, 0.6056], ["N", 0.3297, 0.9983, 0.6064], ["N", 0.1673, 0.1681, 0.606], ["N", 0.3315, 0.5016, 0.6066], ["N", 0.4988, 0.8328, 0.6081], ["N", 0.4977, 0.3341, 0.6067], ["N", 0.6646, 0.6681, 0.6076], ["N", 0.8329, 0.0035, 0.6062], ["N", 0.6641, 0.1654, 0.6071], ["N", 0.8326, 0.4993, 0.6057], ["N", 0.9986, 0.835, 0.6065], ["N", 0.0002, 0.3336, 0.6065], ["Ga", 0.1677, 0.6669, 0.5633], ["Ga", 0.3333, 0.0002, 0.5636], ["Ga", 0.1677, 0.168, 0.5634], ["Ga", 0.3322, 0.5002, 0.5639], ["Ga", 0.4988, 0.8329, 0.5643], ["Ga", 0.499, 0.3331, 0.5636], ["Ga", 0.6642, 0.6667, 0.563], ["Ga", 0.8332, 0.0011, 0.5634], ["Ga", 0.6664, 0.1657, 0.5638], ["Ga", 0.8336, 0.4982, 0.5623], ["Ga", 0.0021, 0.8355, 0.5626], ["Ga", 0.0005, 0.3328, 0.5637], ["N", 0.0, 0.5, 0.5491], ["N", 0.1667, 0.8333, 0.5491], ["N", 0.0, 0.0, 0.5491], ["N", 0.1667, 0.3333, 0.5491], ["N", 0.3333, 0.6667, 0.5491], ["N", 0.3333, 0.1667, 0.5491], ["N", 0.5, 0.5, 0.5491], ["N", 0.6667, 0.8333, 0.5491], ["N", 0.5, 0.0, 0.5491], ["N", 0.6667, 0.3333, 0.5491], ["N", 0.8333, 0.6667, 0.5491], ["N", 0.8333, 0.1667, 0.5491], ["Ga", 0.0, 0.5, 0.5058], ["Ga", 0.1667, 0.8333, 0.5058], ["Ga", 0.0, 0.0, 0.5058], ["Ga", 0.1667, 0.3333, 0.5058], ["Ga", 0.3333, 0.6667, 0.5058], ["Ga", 0.3333, 0.1667, 0.5058], ["Ga", 0.5, 0.5, 0.5058], ["Ga", 0.6667, 0.8333, 0.5058], ["Ga", 0.5, 0.0, 0.5058], ["Ga", 0.6667, 0.3333, 0.5058], ["Ga", 0.8333, 0.6667, 0.5058], ["Ga", 0.8333, 0.1667, 0.5058], ["N", 0.1667, 0.6667, 0.4917], ["N", 0.3333, 1.0, 0.4917], ["N", 0.1667, 0.1667, 0.4917], ["N", 0.3333, 0.5, 0.4917], ["N", 0.5, 0.8333, 0.4917], ["N", 0.5, 0.3333, 0.4917], ["N", 0.6667, 0.6667, 0.4917], ["N", 0.8333, 1.0, 0.4917], ["N", 0.6667, 0.1667, 0.4917], ["N", 0.8333, 0.5, 0.4917], ["N", 0.0, 0.8333, 0.4917], ["N", 1.0, 0.3333, 0.4917], ["Ga", 0.1667, 0.6667, 0.4484], ["Ga", 0.3333, 1.0, 0.4484], ["Ga", 0.1667, 0.1667, 0.4484], ["Ga", 0.3333, 0.5, 0.4484], ["Ga", 0.5, 0.8333, 0.4484], ["Ga", 0.5, 0.3333, 0.4484], ["Ga", 0.6667, 0.6667, 0.4484], ["Ga", 0.8333, 1.0, 0.4484], ["Ga", 0.6667, 0.1667, 0.4484], ["Ga", 0.8333, 0.5, 0.4484], ["Ga", 0.0, 0.8333, 0.4484], ["Ga", 1.0, 0.3333, 0.4484], ["N", 0.0, 0.5, 0.4342], ["N", 0.1667, 0.8333, 0.4342], ["N", 0.0, 0.0, 0.4342], ["N", 0.1667, 0.3333, 0.4342], ["N", 0.3333, 0.6667, 0.4342], ["N", 0.3333, 0.1667, 0.4342], ["N", 0.5, 0.5, 0.4342], ["N", 0.6667, 0.8333, 0.4342], ["N", 0.5, 0.0, 0.4342], ["N", 0.6667, 0.3333, 0.4342], ["N", 0.8333, 0.6667, 0.4342], ["N", 0.8333, 0.1667, 0.4342], ["Ga", 0.0, 0.5, 0.3909], ["Ga", 0.1667, 0.8333, 0.3909], ["Ga", 0.0, 0.0, 0.3909], ["Ga", 0.1667, 0.3333, 0.3909], ["Ga", 0.3333, 0.6667, 0.3909], ["Ga", 0.3333, 0.1667, 0.3909], ["Ga", 0.5, 0.5, 0.3909], ["Ga", 0.6667, 0.8333, 0.3909], ["Ga", 0.5, 0.0, 0.3909], ["Ga", 0.6667, 0.3333, 0.3909], ["Ga", 0.8333, 0.6667, 0.3909], ["Ga", 0.8333, 0.1667, 0.3909], ["N", 0.1667, 0.6667, 0.3767], ["N", 0.3333, 1.0, 0.3767], ["N", 0.1667, 0.1667, 0.3767], ["N", 0.3333, 0.5, 0.3767], ["N", 0.5, 0.8333, 0.3767], ["N", 0.5, 0.3333, 0.3767], ["N", 0.6667, 0.6667, 0.3767], ["N", 0.8333, 1.0, 0.3767], ["N", 0.6667, 0.1667, 0.3767], ["N", 0.8333, 0.5, 0.3767], ["N", 0.0, 0.8333, 0.3767], ["N", 1.0, 0.3333, 0.3767], ["H", 0.3333, 1.0, 0.3542], ["H", 0.1667, 0.1667, 0.3542], ["H", 0.3333, 0.5, 0.3542], ["H", 0.5, 0.8333, 0.3542], ["H", 0.6667, 0.6667, 0.3542], ["H", 0.6667, 0.1667, 0.3542], ["H", 0.8333, 0.5, 0.3542], ["H", 0.0, 0.8333, 0.3542], ["H", 1.0, 0.3333, 0.3542], ["Ga", 0.9984, 0.4953, 0.9992], ["Ga", 0.1745, 0.8484, 0.0042], ["Ga", 0.9968, 0.0024, 0.0022], ["Ga", 0.1703, 0.3337, 0.0002], ["Ga", 0.3305, 0.6663, 0.9989], ["Ga", 0.3263, 0.1509, 0.9976], ["Ga", 0.5028, 0.4983, 0.9999], ["Ga", 0.6694, 0.8298, 0.0009], ["Ga", 0.5057, 0.9989, 0.9981], ["Ga", 0.6626, 0.3297, 0.9982], ["Ga", 0.8412, 0.6691, 0.9988], ["Ga", 0.8353, 0.1672, 0.0018], ["N", 0.1643, 0.6699, 0.0129], ["N", 0.3459, 0.0011, 0.0164], ["N", 0.1677, 0.1657, 0.0143], ["N", 0.337, 0.5033, 0.0135], ["N", 0.5006, 0.8303, 0.0132], ["N", 0.4932, 0.3256, 0.0127], ["N", 0.6718, 0.6635, 0.0142], ["N", 0.8299, 0.9987, 0.0159], ["N", 0.6673, 0.1668, 0.0138], ["N", 0.8321, 0.4979, 0.013], ["N", 0.0025, 0.8376, 0.0151], ["N", 0.0038, 0.3337, 0.0148], ["Ga", 0.1663, 0.6664, 0.0571], ["Ga", 0.3364, 0.0016, 0.0585], ["Ga", 0.1676, 0.1671, 0.0572], ["Ga", 0.3342, 0.5007, 0.0569], ["Ga", 0.4999, 0.8335, 0.0567], ["Ga", 0.4987, 0.3316, 0.0563], ["Ga", 0.6674, 0.666, 0.0572], ["Ga", 0.8325, 0.9999, 0.0582], ["Ga", 0.6659, 0.1666, 0.0569], ["Ga", 0.8327, 0.4995, 0.0565], ["Ga", 0.9993, 0.8334, 0.0582], ["Ga", 0.0008, 0.3334, 0.0575], ["N", 0.0, 0.5, 0.0716], ["N", 0.1667, 0.8333, 0.0716], ["N", 0.0, 0.0, 0.0716], ["N", 0.1667, 0.3333, 0.0716], ["N", 0.3333, 0.6667, 0.0716], ["N", 0.3333, 0.1667, 0.0716], ["N", 0.5, 0.5, 0.0716], ["N", 0.6667, 0.8333, 0.0716], ["N", 0.5, 0.0, 0.0716], ["N", 0.6667, 0.3333, 0.0716], ["N", 0.8333, 0.6667, 0.0716], ["N", 0.8333, 0.1667, 0.0716], ["Ga", 0.0, 0.5, 0.1149], ["Ga", 0.1667, 0.8333, 0.1149], ["Ga", 0.0, 0.0, 0.1149], ["Ga", 0.1667, 0.3333, 0.1149], ["Ga", 0.3333, 0.6667, 0.1149], ["Ga", 0.3333, 0.1667, 0.1149], ["Ga", 0.5, 0.5, 0.1149], ["Ga", 0.6667, 0.8333, 0.1149], ["Ga", 0.5, 0.0, 0.1149], ["Ga", 0.6667, 0.3333, 0.1149], ["Ga", 0.8333, 0.6667, 0.1149], ["Ga", 0.8333, 0.1667, 0.1149], ["N", 0.1667, 0.6667, 0.1291], ["N", 0.3333, 1.0, 0.1291], ["N", 0.1667, 0.1667, 0.1291], ["N", 0.3333, 0.5, 0.1291], ["N", 0.5, 0.8333, 0.1291], ["N", 0.5, 0.3333, 0.1291], ["N", 0.6667, 0.6667, 0.1291], ["N", 0.8333, 1.0, 0.1291], ["N", 0.6667, 0.1667, 0.1291], ["N", 0.8333, 0.5, 0.1291], ["N", 0.0, 0.8333, 0.1291], ["N", 1.0, 0.3333, 0.1291], ["Ga", 0.1667, 0.6667, 0.1724], ["Ga", 0.3333, 1.0, 0.1724], ["Ga", 0.1667, 0.1667, 0.1724], ["Ga", 0.3333, 0.5, 0.1724], ["Ga", 0.5, 0.8333, 0.1724], ["Ga", 0.5, 0.3333, 0.1724], ["Ga", 0.6667, 0.6667, 0.1724], ["Ga", 0.8333, 1.0, 0.1724], ["Ga", 0.6667, 0.1667, 0.1724], ["Ga", 0.8333, 0.5, 0.1724], ["Ga", 0.0, 0.8333, 0.1724], ["Ga", 1.0, 0.3333, 0.1724], ["N", 0.0, 0.5, 0.1865], ["N", 0.1667, 0.8333, 0.1865], ["N", 0.0, 0.0, 0.1865], ["N", 0.1667, 0.3333, 0.1865], ["N", 0.3333, 0.6667, 0.1865], ["N", 0.3333, 0.1667, 0.1865], ["N", 0.5, 0.5, 0.1865], ["N", 0.6667, 0.8333, 0.1865], ["N", 0.5, 0.0, 0.1865], ["N", 0.6667, 0.3333, 0.1865], ["N", 0.8333, 0.6667, 0.1865], ["N", 0.8333, 0.1667, 0.1865], ["Ga", 0.0, 0.5, 0.2298], ["Ga", 0.1667, 0.8333, 0.2298], ["Ga", 0.0, 0.0, 0.2298], ["Ga", 0.1667, 0.3333, 0.2298], ["Ga", 0.3333, 0.6667, 0.2298], ["Ga", 0.3333, 0.1667, 0.2298], ["Ga", 0.5, 0.5, 0.2298], ["Ga", 0.6667, 0.8333, 0.2298], ["Ga", 0.5, 0.0, 0.2298], ["Ga", 0.6667, 0.3333, 0.2298], ["Ga", 0.8333, 0.6667, 0.2298], ["Ga", 0.8333, 0.1667, 0.2298], ["N", 0.1667, 0.6667, 0.244], ["N", 0.3333, 1.0, 0.244], ["N", 0.1667, 0.1667, 0.244], ["N", 0.3333, 0.5, 0.244], ["N", 0.5, 0.8333, 0.244], ["N", 0.5, 0.3333, 0.244], ["N", 0.6667, 0.6667, 0.244], ["N", 0.8333, 1.0, 0.244], ["N", 0.6667, 0.1667, 0.244], ["N", 0.8333, 0.5, 0.244], ["N", 0.0, 0.8333, 0.244], ["N", 1.0, 0.3333, 0.244], ["H", 0.3333, 1.0, 0.2666], ["H", 0.1667, 0.1667, 0.2666], ["H", 0.3333, 0.5, 0.2666], ["H", 0.5, 0.8333, 0.2666], ["H", 0.6667, 0.6667, 0.2666], ["H", 0.6667, 0.1667, 0.2666], ["H", 0.8333, 0.5, 0.2666], ["H", 0.0, 0.8333, 0.2666], ["H", 1.0, 0.3333, 0.2666], ["O", 0.9018, 0.5494, 0.7767], ["O", 0.8999, 0.6699, 0.8635], ["N", 0.8383, 0.1797, 0.6644], ["Y", 0.5033, 0.8098, 0.9341], ["O", 0.9461, 0.8184, 0.8113], ["O", 0.7031, 0.9842, 0.7162], ["O", 0.6545, 0.3262, 0.9576], ["Y", 0.5012, 0.838, 0.6917], ["N", 0.5251, 0.9473, 0.7604], ["O", 0.6984, 0.682, 0.9107], ["N", 0.7962, 0.8661, 0.8505], ["O", 0.5256, 0.1479, 0.7288], ["Y", 0.0215, 0.9098, 0.8601], ["O", 0.336, 0.9368, 0.9021], ["N", 0.0151, 0.9176, 0.9109], ["O", 0.3985, 0.6413, 0.7711], ["O", 0.0002, 0.0242, 0.6603], ["N", 0.0117, 0.5184, 0.6608], ["O", 0.6694, 0.3461, 0.6601], ["Y", 0.7436, 0.6305, 0.8267], ["O", 0.9619, 0.0003, 0.9619], ["Y", 0.0377, 0.2953, 0.8584], ["Ta", 0.5112, 0.4633, 0.9196], ["O", 0.8493, 0.2651, 0.7278], ["N", 0.1051, 0.391, 0.7906], ["Y", 0.869, 0.3589, 0.8026], ["Ta", 0.3105, 0.5, 0.6905], ["O", 0.3809, 0.3778, 0.7878], ["O", 0.2878, 0.8269, 0.7817], ["Ta", 0.6589, 0.7735, 0.8777], ["Ta", 0.3634, 0.9689, 0.7497], ["O", 0.0414, 0.1154, 0.8367], ["Y", 0.0804, 0.7293, 0.8013], ["O", 0.3782, 0.2694, 0.9194], ["Ta", 0.8535, 0.8317, 0.9375], ["O", 0.488, 0.4984, 0.6621], ["Y", 0.8695, 0.9863, 0.8062], ["O", 0.3546, 0.1098, 0.7753], ["Ta", 0.1751, 0.1736, 0.6856], ["O", 0.4661, 0.9852, 0.6626], ["O", 0.1826, 0.3339, 0.9599], ["Y", 0.8386, 0.4912, 0.9324], ["Ta", 0.8546, 0.6244, 0.7441], ["O", 0.1703, 0.797, 0.8521], ["Y", 0.0394, 0.2736, 0.7467], ["N", 0.8935, 0.7043, 0.9572], ["Y", 0.1611, 0.4826, 0.9301], ["O", 0.8337, 0.1619, 0.9615], ["O", 0.0125, 0.538, 0.83], ["Y", 0.8369, 0.3732, 0.6891], ["O", 0.6886, 0.4561, 0.7231], ["O", 0.5284, 0.5042, 0.9592], ["O", 0.6447, 0.414, 0.8993], ["Ta", 0.6868, 0.1287, 0.7504], ["O", 0.3192, 0.329, 0.7115], ["O", 0.6404, 0.833, 0.795], ["N", 0.2622, 0.0448, 0.9614], ["Y", 0.1562, 0.8504, 0.9336], ["Ta", 0.7055, 0.3141, 0.8668], ["Ta", 0.0376, 0.965, 0.7391], ["N", 0.324, 0.151, 0.6637], ["O", 0.0432, 0.798, 0.755], ["Ta", 0.4553, 0.8166, 0.7992], ["N", 0.3941, 0.5329, 0.9067], ["N", 0.2105, 0.0284, 0.7164], ["O", 0.2565, 0.053, 0.8445], ["O", 0.8863, 0.437, 0.8868], ["Ta", 0.0413, 0.6147, 0.8701], ["N", 0.1675, 0.524, 0.8773], ["Y", 0.2313, 0.1712, 0.808], ["O", 0.9621, 0.5955, 0.7137], ["Ta", 0.2933, 0.9659, 0.6829], ["O", 0.7052, 0.4105, 0.8323], ["N", 0.0605, 0.0775, 0.7719], ["O", 0.0754, 0.6513, 0.9123], ["Y", 0.5326, 0.3299, 0.7631], ["Ta", 0.8279, 0.1326, 0.9219], ["O", 0.2744, 0.3966, 0.8411], ["O", 0.6756, 0.8164, 0.9603], ["N", 0.5191, 0.1602, 0.8705], ["Ta", 0.3715, 0.9852, 0.8604], ["O", 0.8343, 0.7924, 0.7333], ["Ta", 0.2958, 0.4907, 0.7993], ["O", 0.5103, 0.9875, 0.9566], ["Y", 0.1522, 0.1533, 0.9345], ["O", 0.315, 0.6695, 0.9577], ["N", 0.0011, 0.0976, 0.7129], ["O", 0.482, 0.6436, 0.7119], ["Y", 0.6126, 0.7224, 0.7513], ["O", 0.6809, 0.5817, 0.7717], ["O", 0.8281, 0.1394, 0.7775], ["N", 0.311, 0.8444, 0.7135], ["Y", 0.4968, 0.1513, 0.9275], ["O", 0.7151, 0.2004, 0.9077], ["N", 0.3524, 0.6581, 0.8258], ["Y", 0.5177, 0.3557, 0.6875], ["O", 0.5641, 0.6032, 0.8547], ["O", 0.8167, 0.2435, 0.8453], ["Ta", 0.3481, 0.57, 0.8658], ["O", 0.4867, 0.7823, 0.8804], ["O", 0.6919, 0.8691, 0.6623], ["Ta", 0.1366, 0.6382, 0.6891], ["O", 0.4676, 0.9423, 0.8295], ["N", 0.0115, 0.2319, 0.9064], ["O", 0.6729, 0.2582, 0.7765], ["N", 0.1524, 0.8141, 0.6628], ["O", 0.7375, 0.9387, 0.9098], ["N", 0.1628, 0.4956, 0.7128], ["Ta", 0.8401, 0.0338, 0.6835], ["N", 0.3155, 0.6515, 0.6654], ["O", 0.9929, 0.4734, 0.959], ["N", 0.1871, 0.3275, 0.6634]]}, "definitions": "The barrier for holes is the channel's valence edge less the insulator's, and that for electrons is the insulator's conduction edge less the channel's. By our own rule, the glass's valence edge passes over one filled level for every 20 anions, which in oxides usually puts it 0.2 to 0.7 eV under the highest, and with nitrogen can put it further. Its conduction edge passes over up to as many empty levels that are spread over fewer than ten atoms.", "run_times": ["r²SCAN and HSE06 on the channel's crystal (4 atoms): 11 s on 16 vCPUs (Intel Xeon).", "melt, quench and vibrations of the glass with PET-MAD, 6 runs (104 atoms): 2,292 to 4,140 s each on 4 vCPUs (AMD EPYC).", "r²SCAN relaxation of the glass in the DFT code, 6 runs (104 atoms): 187 to 1,964 s each on 16 vCPUs (AMD EPYC, Intel Xeon).", "levels of the glass in the DFT code, once with HSE06 and twice with dielectric-dependent PBE0, 6 runs (104 atoms): 296 to 959 s each on 16 vCPUs (AMD EPYC, Intel Xeon).", "melt and quench of the insulator on the channel with PET-MAD, 10 runs (280 atoms): 1,404 to 2,167 s each on 16 vCPUs (AMD EPYC).", "r²SCAN relaxation of the stack in the DFT code, 10 runs (370 atoms): 346 to 1,649 s each on 16 vCPUs (AMD EPYC, Intel Xeon)."]}